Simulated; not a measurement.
{"formula": "Ca3Pd3Cu", "space_group": "Cmcm", "property": "orbital make-up of the electronic states", "method": {"name": "r²SCAN, with Löwdin's projections of the states", "program": "our DFT code", "known_error": "In our tests on 61 crystals, our DFT code and VASP agreed within 0.05 eV on a centre and 1 point on a share nine times in ten, but another choice of orbitals often changes a share by 10 to 60% of itself, and typically moves a centre by 0.1 eV, or by 0.3 for an early metal's d and 0.7 for a metal's p."}, "notes": ["Our DFT code projects the states on free atoms' orbitals, made orthogonal by Löwdin's method, and our own script averages over energy, so counts and shares are approximate.", "A shell's centre is the mean energy of the middle 80% of its filled states, over all its element's atoms, and its marks are the means around their 10% and 90% points. Its count includes its share of the bonds, so a formally empty shell has one too.", "Energies are from the Fermi level, and states are counted down to −12 eV. A shell may have gaps between its marks, so its centre is a mean and needn't be a level. Weight in a distant band can pull a mark far out, and the centre too.", "Densities of states are of both spins, and are converged to about 5%, except beside narrow peaks and in dips. Those at the Fermi level are averaged over about 0.1 eV, so beside a steep edge they take in its tail.", "The empty d shell of Ca is projected on for the shares, and not for the counts.", "The d shell of Ca is wide enough to take in part of the neighbours' states, so its weight at the Fermi level can be too high."], "caution": "Some of these results are doubtful; see the notes after them.", "values": {"filled_shells": {"Pd 4d": {"electrons_per_atom": 9.6, "centre_eV": -2.93, "lower_mark_eV": -3.9, "upper_mark_eV": -1.7}, "Cu 3d": {"electrons_per_atom": 9.8, "centre_eV": -2.46, "lower_mark_eV": -3.7, "upper_mark_eV": -1.5}}, "states_at_the_fermi_level_per_eV_per_atom": 0.4, "mean_states_per_eV_per_atom_in_ranges_from_the_fermi_level": {"−1.5 to 0 eV": 0.49, "−0.3 to 0 eV": 0.4, "0 to 0.3 eV": 0.38, "0 to 1.5 eV": 0.47}, "shares_at_the_fermi_level_percent": {"Ca 3d": 33, "Pd 4d": 15, "Cu 3d": 4, "the rest": 48}, "states_at_the_fermi_level_per_eV_per_atom_of_its_element": {"Ca 3d": 0.3, "Pd 4d": 0.14, "Cu 3d": 0.12}}, "structure": {"cell": {"a": 4.185, "b": 10.375, "c": 13.857}, "sites": [["Ca", "4c", 0, 0.0109, 0.25], ["Ca", "8f", 0, 0.2912, 0.1016], ["Pd", "4c", 0, 0.7206, 0.25], ["Pd", "8f", 0, 0.4226, 0.5861], ["Cu", "4a", 0, 0, 0]], "relaxed_in": "r²SCAN", "starting_structure": "a calculated one from the Alexandria database"}, "ground_state": {"method": "r²SCAN", "program": "our DFT code", "energy_above_hull_meV_per_atom": 11, "magnetic_order": "none"}, "notes_on_the_results": {"notes": ["Within 1.5 eV of the Fermi level the density of states, per eV and atom and averaged over about 0.1 eV, is highest (1.10) at −1.35 eV. Within 1.5 eV of the Fermi level it is lowest (0.29) at −1.05 eV.", "The rest of the states lies in shells that aren't named, such as most elements' outer s, or in no orbital, as between the atoms. At the Fermi level it is so large that the named shells are a poor description. Most metals' empty p shells aren't projected on, so their neighbours' counts and shares take in part of that weight."]}, "run_times": {"this_property": ["Our DFT code, r²SCAN single point with density of states, 2 runs (14 atoms, 243 k-points, 1,445-point k-mesh for the density of states): 98 to 99 s each on 16 vCPUs (Intel Xeon).", "Of these, the runs added for the analysis of the shells (methods run: r²SCAN) used 26 vCPU-minutes.", "Of these, the runs added for the analysis of the Fermi level (methods run: r²SCAN) used 26 vCPU-minutes.", "A calculation may also rest on runs that weren't added for it."]}}